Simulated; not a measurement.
{"formula": "Ba2LaAu", "space_group": "P4mm", "property": "optical response and colour of a metal", "method": {"name": "r²SCAN", "program": "dft", "known_error": "In our tests on 21 metals, its reflectance near 633 nm missed the measured one by 4 percentage points in the median, but by 19 to 28 in copper, TiN and AuAl₂, and in an earlier test by 38 in VN."}, "notes": ["The spectrum is that of independent particles, without local fields or spin–orbit coupling. The free electrons' damping isn't calculated, but taken as 0.1 eV. The transitions between bands are smeared by 0.1 eV, and their lifetimes, which would smooth peaks and dips, are left out.", "A reflectance is a flat surface's at normal incidence, and the colour is that of its mirror reflection in daylight. They and ε are means over polarisations. The film is free-standing and has that mean ε, and the sunlight is AM1.5G. The sphere is far smaller than the wavelength, and a value for a range is a mean over photon energy.", "r²SCAN puts the filled d bands of Au too high, so any transitions from them begin too low, in a true metal by some tenths of an eV. These are the figures of the magnetic order that is given, and can change much with that order. The plasma energy and colour can be far off if the moments are false. r²SCAN misplaces the f levels of La, so the transitions from or to them are unreliable.", "The lowest plasmon is taken as the first energy at which ε₁ rises through zero with an ε₂ under 2, or under 5 if that zero is sharp. The strongest peak of energy loss can lie far higher. Over 8 eV ε₁ often grazes zero, so the plasmon can be many eV wide, and another zero could have counted. Its energy hasn't been tested against measurement.", "The remaining notes are on the crystal's structure and ground state.", "r²SCAN can give a metal moments that are too large, or that the real one lacks, and can choose the wrong order."], "caution": "The crystal's structure or ground state is in some doubt; see the notes after the results.", "values": {"unscreened_plasma_energy_of_free_electrons_eV": 2.21, "least_unscreened_plasma_energy_over_polarisations_eV": 1.43, "polarisation_of_plasmon_and_onset": "across c", "lowest_plasmon_eV": 8.32, "interband_onset_eV": null, "reflectance_percent": {"450 nm": 45, "550 nm": 56, "633 nm": 55, "650 nm": 55}, "permittivity_at_633_nm": {"ε1": -4.8, "ε2": 12}, "interband_ε2": {"0.5 eV": 34, "0.75 eV": 37, "1 eV": 36, "1.25 eV": 25, "1.5 eV": 19, "2 eV": 12, "3 eV": 4.8, "5 eV": 4.5}, "plasmonic_quality_−ε1/ε2_at_633_nm": 0.4, "colour_CIELAB": {"L*": 79, "a*": -4, "b*": 8, "C*": 9}, "sunlight_absorbed_by_an_opaque_piece_percent": 44, "daylight_through_a_10_nm_film_percent": 41, "width_of_hyperbolic_range_eV": 0.0, "absorption_of_a_small_sphere_in_water_um2_per_um3": {"400 to 700 nm": 38, "700 to 1350 nm": 6.8}, "mean_interband_ε2_from_800_to_2500_nm": 30}, "structure": {"cell": {"a": 3.984, "c": 10.864}, "sites": [["Ba", "1a", 0, 0, 0], ["Ba", "1b", 0.5, 0.5, 0.358], ["La", "1a", 0, 0, 0.6721], ["Au", "1b", 0.5, 0.5, 0.7963]], "relaxed_in": "r²SCAN", "starting_structure": "a calculated one from the Alexandria database"}, "ground_state": {"method": "r²SCAN", "program": "dft", "energy_above_hull_meV_per_atom": 74, "magnetic_order": "ferromagnetic", "kind_of_order_is_decided_in_this_method": false}, "notes_on_the_results": {"notes": ["The free electrons' plasma energy is 2.21 eV (2.5 across c and 1.4 along c). The plasmon is given for light polarised across c, where the crystal conducts best. That polarisation's ε₁ first rises through zero at 0.44 eV, but with an ε₂ of 46 that is too damped to count as a plasmon. The lowest zero that is sharp, or has little loss, is the plasmon at 8.32 eV.", "Up to 8 eV, the mean ε₂ of the transitions between bands has a local peak of 4.5 at 5.0 eV. For light polarised across c, the ε₂ of the transitions between bands is already over 1 at 0.3 eV, the lowest energy that is looked at, so no onset is given. A clear window, in which it stays under 1 just above the plasmon, is looked for only where the plasmon lies under 5 eV.", "At 633 nm, depending on the polarisation, it reflects 57% across c and 51% along c, a contrast of 5 points by the unrounded values.", "Between 0.5 and 5 eV, a small sphere of it in water absorbs with its most prominent peak at 3.15 eV, where its cross-section for each volume is 79 μm² per μm³ and ε is −2.1 + 3.3i for the polarisation that absorbs most. The sphere's plasmon needs ε₁ near −3.5 and a small ε₂.", "From 5.07 eV to 5.33 eV, ε₁ is negative for one polarisation and positive for another, and that is the widest of several such stretches. But to count as hyperbolic it has to be larger in size than ε₂ in both, and no such range is 0.05 eV wide. Within that stretch it comes nearest at 5.10 eV, where ε is 0.14 + 4.1i across c and −0.17 + 4.9i along c.", "The remaining notes are on the crystal's structure and ground state.", "The magnetic order is undecided, since no order with opposed spins was tried."]}, "run_times": {"this_property": ["r²SCAN single point with independent-particle optics (4 atoms, 1,200 k-points, 300-point k-mesh for the optics, 94 bands, k·p interpolation between the k-points, spin-polarised): 4.1 min on 4 vCPUs (Intel Xeon)."]}}